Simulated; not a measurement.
{"formula": "KZnPuSe3", "space_group": "Cmcm", "property": "refractive index and optical absorption", "method": {"name": "r²SCAN+rVV10 by independent particles, moved to HSE06's gap, without excitons, local fields, phonons or spin–orbit coupling", "program": "dft", "known_error": "We have no test on magnets, and in our tests on 54 other crystals with direct gaps over 1.2 eV, it missed the refractive index measured below the gap by 3% on average."}, "notes": ["Spin–orbit coupling, which is left out, splits a partly filled f shell, and may change the gap and this spectrum markedly.", "The onsets share the error of HSE06's gap. We have no test on such magnets, and in our tests on four magnetic dioxides of actinides HSE06 missed the measured gap by 0.3 eV on average.", "Coordinates of k are in the reciprocal axes of the conventional cell.", "The remaining notes are on the crystal's structure and ground state.", "A partly filled 5f shell has several states in r²SCAN, and a calculation can end in one that is up to 0.1 eV per atom above the lowest, with another gap and another ranking of the magnetic orders.", "r²SCAN puts the filled 5f levels of plutonium too high and the empty ones too low, so the real gap may be much wider than r²SCAN's.", "r²SCAN+rVV10 can choose the wrong magnetic order, or give one to a crystal that really has none."], "caution": "Some of these results are doubtful; see the notes after them.", "values": {"refractive_index_at_long_wavelengths": 2.28, "electronic_permittivity": 5.18, "refractive_index_at_589_nm": 2.42, "refractive_index_at_589_nm_by_polarisation": {"along a": 2.56, "along b": 2.25, "along c": 2.46}, "birefringence_at_long_wavelengths": 0.191, "birefringence_at_589_nm": 0.308, "abbe_number": null, "onset_of_direct_absorption_at_1_per_μm_eV": 2.62, "onset_above_band_gap_eV": 0.58, "onset_of_direct_absorption_at_10_per_μm_eV": 2.74, "direct_absorption_at_589_nm_per_μm": 0, "efficiency_of_an_ideal_solar_cell_0.5_μm_thick_by_direct_absorption_percent": 10.1}, "structure": {"cell": {"a": 4.173, "b": 14.28, "c": 11.182}, "sites": [["K", "4c", 0, 0.2541, 0.25], ["Zn", "4c", 0, 0.5387, 0.25], ["Pu", "4a", 0, 0, 0], ["Se", "4c", 0, 0.9343, 0.25], ["Se", "8f", 0, 0.3684, 0.569]], "relaxed_in": "r²SCAN+rVV10", "starting_structure": "a calculated one from the Alexandria database"}, "ground_state": {"method": "r²SCAN+rVV10", "program": "dft", "energy_above_hull_meV_per_atom": 18, "magnetic_order": "ferromagnetic", "kind_of_order_is_decided_in_this_method": false}, "notes_on_the_results": {"notes": ["Every transition is moved up by 1.52 eV, which makes the least direct gap 2.23 eV, as in HSE06. The band gap in HSE06 is 2.04 eV, and without phonons nothing is absorbed between the two.", "The transition across r²SCAN+rVV10's least direct gap, at the zone-boundary point k = (0.5, 0.5, 0), is forbidden or nearly so: its Kane energy 2|p|²/m is under 0.01 eV. The first transition at that point whose mean Kane energy is 1 eV or more lies 2.39 eV higher.", "Direct absorption that is under 1 per μm, but can still matter in a thick piece, begins at the least direct gap of 2.23 eV.", "Some polarisation reaches 1 per μm at 2.55 eV, and at 2.68 eV all of them do, a spread of 0.13 eV. By axis, it is first reached at 2.65 eV along a, 2.68 eV along b and 2.55 eV along c.", "Up to 9 eV, the mean ε₂, smoothed by 0.1 eV, has peaks of 2.4 at 2.8 eV and 7.8 at 6.6 eV.", "The mean index rises by 0.2109 from 656 to 486 nm, for an Abbe number of 6.8, which doesn't count, since the crystal absorbs at or near those wavelengths.", "Sunlight (AM1.5G) offers 13.7 mA/cm² above the band gap of 2.04 eV, of which a film 500 nm thick on a mirror, with no reflection at its front, absorbs 6.4 by direct transitions. With only the radiative loss of a perfect absorber with that gap, a film's efficiency would be 10.1%. That is as uncertain as the absorption near the edge.", "The shift exceeds the gap that it corrects, so the strength of the absorption near the edge is uncertain. Where that absorption is strong, the index is uncertain too, even at long wavelengths. In a magnet one shift for all transitions is crude, and those within an ion's own shell, which colour many such crystals, are missing. With Pu, spin–orbit coupling could lower the edge by anything from almost nothing to about 1.2 eV, and no value from this spectrum is corrected for that. If p, d or f levels of Pu form a band edge, spin–orbit coupling mixes them, which can brighten a weak or forbidden transition, though not one that parity forbids, and can shrink the spread between polarisations. r²SCAN+rVV10 misplaces the f levels of Pu, so the transitions from or to them are unreliable.", "The remaining notes are on the crystal's structure and ground state.", "The ground state's moments on plutonium are the spins alone, without the orbital moments that spin–orbit coupling brings. The real moments on plutonium, and their order, may be quite different, or they may vanish.", "The magnetic order is undecided, since the lowest states are too close to rank with confidence."]}, "run_times": {"this_property": ["HSE06 single point with band energies, 2 runs (12 atoms, 24 k-points, bands at 5 k-points, spin-polarised): 11 min each on 16 vCPUs (Intel Xeon).", "PBEsol+U single point, 2 runs (12 atoms, 10 k-points, spin-polarised): 19 to 26 s each on 4 vCPUs (Intel Xeon).", "PBEsol+U search for the lowest filling of the orbitals (12 atoms, 10 k-points, spin-polarised, light settings): 2.0 min on 4 vCPUs (Intel Xeon).", "r²SCAN+rVV10 single point with independent-particle optics, 2 runs (12 atoms, 144 k-points, spin-polarised): 1.9 min (1 k-point for the optics, 43 empty bands) and 15 min (84 empty bands, k·p interpolation between the k-points) on 16 vCPUs (Intel Xeon).", "Together these used 11 vCPU-hours."]}}